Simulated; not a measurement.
{"defect": "Al in place of Ti", "place": "in the electrode's outer plane at interface 1", "stack": "orthorhombic Hf₀.₅Zr₀.₅O₂ between TiN(111) electrodes", "series": ["The electrode's outermost Ti site at interface 1, in a stack of orthorhombic Hf₀.₅Zr₀.₅O₂ between TiN(111) electrodes, by what takes it", "Al in place of Ti, in a stack of orthorhombic Hf₀.₅Zr₀.₅O₂ between TiN(111) electrodes, by its depth"], "model": "The clean cell has 356 atoms and an area of 160 Å², with sides of 15.2 and 10.5 Å. It repeats the electrode and the oxide with no vacuum, so it's a shorted capacitor with two interfaces, whose outer planes of metal are 17.9 Å apart. The electrode is 7 atomic planes of rock-salt TiN(111), ending in Ti. It's strained by +1.6% and +1.3% in the plane, to fit the oxide, which has r²SCAN's lattice. The oxide has its exact formula, with no further oxygen for the electrode. Its interior is polarised across the layers, from interface 2 towards interface 1, and its planes of Hf and Zr alternate. From interface 1 to 2, its planes of 12 cations have 12, 24, 24, 24, 24, 24 and 12 O atoms before, between and after them. The learned potential PET-MAD annealed its faces from 2200 K, with springs that kept the electrode whole and the layers from mixing. r²SCAN took the lowest of 3 such stacks, tried 28 local disturbances on it (none of the last round lowered it by over 0.06 eV), and relaxed its atoms and period. It is one model, and a real interface has many structures.", "method": "Plane-wave PAW DFT, with waves that fade out about a cutoff of 510 eV and end at 561, a shifted 2×2×1 k-mesh and 0.2 eV of Gaussian smearing, extrapolated to none. The meta-GGA r²SCAN relaxed all the atoms. The screened hybrid HSE06, the meta-GGA LAK and the GGA PBEsol are single points on its structures. Each functional's last run had a search for lower electronic states, and a free spin unless a note says otherwise. A hybrid gives the oxide the widest gap of these, and is the least suited to the metal. The learned potential PET-MAD relaxed 11 starts at this site. r²SCAN relaxed 2 of the resulting forms. Before r²SCAN's lowest form was chosen, another learned potential relaxed 64 distortions of the best so far, and r²SCAN relaxed 3 of the new forms that it gave. The lattice is the clean stack's. Every formation energy includes r²SCAN's step to a 4×4×1 mesh, which is +0.03 eV. The oxide's band edges are its bulk's in the same functional, lined up by the potential at its inner atoms. The cell is neutral, so any charge on the defect comes from the electrodes, whose Fermi level sets it. Every value is for this cell's 6.3 × 10¹³ defects per cm², with no correction to a lone defect. Inside the oxide that density favours smaller charges, lowers a positive defect's levels and raises a negative one's. No value has vibrations or temperature.", "known_errors": "Against 10 measured barriers for electrons, in stacks with stoichiometric interfaces, HSE06 was 1.34 eV off on average (42% of their size), mostly too low. That failed our check, as it did no better between like cases than predicting no change. Against 8 measured barriers for electrons, in stacks with oxidised interfaces, HSE06 was 0.80 eV off on average (25% of their size), mostly too low. That failed our check, as it did no better between like cases than predicting no change. A defect's shift of the barrier had the measured sign in 9 of 9 cases in HSE06, as a median over sites, though 7 of those medians were under 0.1 eV. No formation energy or size of a shift was checked. Where this model's barriers differ from a real gate's, a defect inside the oxide can take another charge there, and its energy differs by about its charge times that. In r²SCAN, doubling the cell's area (at one k-point) lowered the formation energies of charged defects inside the oxide by 0.07 to 0.21 eV in HfO₂ (four cases, averaging 3.5% of their mean size) and by 0.4 to 0.5 eV in SiO₂ (three, 23%). It moved two in amorphous Al₂O₃ by −0.1 and +0.7 eV, the second of which had rebuilt the small cell's glass, and two at an interface by up to 0.06 eV. A harder search, from other random starts, agreed within 0.02 eV in 22 of 23 sampled cases, and lowered one O vacancy in a glass by 1.4 eV (23%). Both used only PET-MAD. Further starts from another learned potential lowered 5 of 50 cases by over 0.1 eV, by a median of 0.4 eV (19%) and up to 4.8, and the method says whether this case had those. No search annealed, so a lower form can still be missed, above all in a glass.", "notes": ["In r²SCAN N117 has left its site, 1.1 Å inside the electrode from interface 1, for a place 2.9 Å away and 1.3 Å from the electrode's outer plane at interface 1. So the values are of the defect together with that rearrangement.", "In HSE06, LAK, r²SCAN and PBEsol the oxide's inner atoms hold a little charge at the Fermi level, in the tails of the electrode's states or in states of their own.", "With a free spin HSE06 makes a false magnet of this electrode (0.10 μB on its average atom), so its values here have no spin.", "In LAK the spins of far atoms differ from the clean stack's, which adds noise to that energy.", "In HSE06, LAK, r²SCAN and PBEsol the program warned that some Bader basins are unstable, as they can be in a metal, so those atoms' charges are less sure."], "conventions": "A formation energy exchanges atoms with fcc Al and hcp Ti. A solid element has its r²SCAN structure and no spin, and a hybrid's energy for a metal is a doubtful zero. Edges and peaks count from the Fermi level, and the near atoms' places from the defect, with z rising through the oxide from interface 1 to 2. The barrier runs from the Fermi level to the oxide's conduction edge. The bands' shift fades towards a far electrode because the two are shorted. The barrier's shift follows that of the bands back to the nearer interface, and a positive one raises the electrode's effective work function.", "the_site_in_the_clean_stack_in_r²SCAN": [{"atom": "Ti137", "bonds_angstrom": ["N 2.05", "N 2.07", "N 2.10", "O 2.31", "Zr 3.46"], "bader_charge": 1.21}], "formation_energy_eV": {"HSE06": 0.97, "LAK": 1.28, "r²SCAN": 1.22, "PBEsol": 1.18}, "electron_barrier_of_the_clean_interface_eV": {"HSE06": 0.73, "LAK": 0.5, "r²SCAN": 0.49, "PBEsol": 0.39}, "shift_of_that_barrier_eV": {"HSE06": 0.04, "LAK": 0.04, "r²SCAN": 0.03, "PBEsol": 0.03}, "agreement_of_the_functionals": {"formation_energy": "the same sign in all, with a spread of 0.31 eV, or 27% of its mean size", "shift_of_the_barrier": "the same sign in all, with a spread of 0.01 eV"}, "relaxed_structure": {"r²SCAN": {"bonds_angstrom": {"Al357": {"N120": 1.98, "N116": 2.3, "Ti138": 2.98, "Zr157": 2.99, "Ti134": 3.1, "Zr162": 3.12}}, "new_bonds_between_host_atoms_angstrom": {"N117–Ti139": 2.15, "N117–Zr159": 2.15, "N117–Zr162": 2.19}, "broken_bonds_angstrom": {"Ti95–N117": 4.75, "Ti96–N117": 3.69, "Ti99–N117": 4.79, "Ti121–O151": 3.21, "Zr162–O185": 2.98}, "largest_move_of_a_host_atom_angstrom": {"within 5 Å": 2.92, "beyond": 0.29}, "near_atoms_angstrom": {"Al357": [0.0, 0.0, 0.0], "N120": [1.31, -0.88, -1.2], "N116": [-1.68, -0.92, -1.26], "Ti121": [2.88, 0.08, -0.22], "O146": [-2.29, 0.93, 1.52], "Ti140": [1.32, -2.62, -0.07], "Ti138": [1.27, 2.69, -0.17], "Ti99": [1.35, 0.79, -2.54], "Zr157": [-1.56, -0.92, 2.39], "Ti98": [-0.21, -1.77, -2.42], "Ti136": [-1.7, -2.57, -0.11], "Ti134": [-1.75, 2.56, -0.03], "Zr162": [0.77, 1.85, 2.39], "Ti95": [-1.78, 0.76, -2.45], "Ti133": [-3.21, -0.07, -0.11], "N101": [2.81, 1.75, -1.3], "N117": [-0.18, 3.4, 1.17]}}}, "other_minima_without_the_electronic_search": {"r²SCAN": [{"eV_higher": 0.13, "bonded_to": "two N, two Ti and two Zr"}, {"eV_higher": 0.2, "bonded_to": "three N and two Zr"}, {"eV_higher": 0.31, "bonded_to": "three N and one O", "spin_in_the_oxide_muB": 0.2}]}, "electrons": {"HSE06": {"oxide_edges_nearest_the_defect_in_the_clean_stack_eV": {"valence": -4.83, "conduction": 0.73}, "bader_charges": {"Al357": 0.35, "N120": -2.17, "N116": -2.01, "Ti138": 1.35, "Zr157": 2.03, "Ti134": 1.55, "Zr162": 1.96}, "their_changes_from_the_clean_stack": {"N120": -0.22, "N116": -0.08, "Ti138": 0.05, "Zr157": 0.16, "Ti134": 0.09, "Zr162": 0.2}, "shift_of_the_oxide's_bands_eV_by_distance_from_that_interface": {"4 Å": 0.03, "7 Å": 0.03, "9 Å": 0.04, "12 Å": 0.02, "14 Å": 0.02}}, "LAK": {"oxide_edges_nearest_the_defect_in_the_clean_stack_eV": {"valence": -4.08, "conduction": 0.5}, "bader_charges": {"Al357": 0.14, "N120": -2.18, "N116": -2.03, "Ti138": 1.41, "Zr157": 2.03, "Ti134": 1.58, "Zr162": 1.97}, "their_changes_from_the_clean_stack": {"N120": -0.21, "N116": -0.07, "Ti138": 0.06, "Zr157": 0.22, "Ti134": 0.11, "Zr162": 0.29}, "spin_on_the_near_atoms_muB": 0.24, "shift_of_the_oxide's_bands_eV_by_distance_from_that_interface": {"4 Å": 0.03, "7 Å": 0.03, "9 Å": 0.03, "12 Å": 0.02, "14 Å": 0.01}}, "r²SCAN": {"oxide_edges_nearest_the_defect_in_the_clean_stack_eV": {"valence": -3.97, "conduction": 0.49}, "bader_charges": {"Al357": 0.29, "N120": -2.13, "N116": -1.97, "Ti138": 1.34, "Zr157": 1.99, "Ti134": 1.52, "Zr162": 1.93}, "their_changes_from_the_clean_stack": {"N120": -0.23, "N116": -0.09, "Ti138": 0.05, "Zr157": 0.17, "Ti134": 0.08, "Zr162": 0.22}, "spin_on_the_near_atoms_muB": 0.0, "shift_of_the_oxide's_bands_eV_by_distance_from_that_interface": {"4 Å": 0.03, "7 Å": 0.03, "9 Å": 0.03, "12 Å": 0.02, "14 Å": 0.02}}, "PBEsol": {"oxide_edges_nearest_the_defect_in_the_clean_stack_eV": {"valence": -3.49, "conduction": 0.39}, "bader_charges": {"Al357": 0.39, "N120": -2.03, "N116": -1.87, "Ti138": 1.26, "Zr157": 1.91, "Ti134": 1.43, "Zr162": 1.84}, "their_changes_from_the_clean_stack": {"N120": -0.23, "N116": -0.09, "Ti138": 0.04, "Zr157": 0.13, "Ti134": 0.06, "Zr162": 0.16}, "spin_on_the_near_atoms_muB": 0.0, "shift_of_the_oxide's_bands_eV_by_distance_from_that_interface": {"4 Å": 0.04, "7 Å": 0.03, "9 Å": 0.03, "12 Å": 0.02, "14 Å": 0.02}}}, "run_times": ["search of the defect's forms with the learned potential PET-MAD (356 atoms): 135 s on 16 vCPUs (Intel Xeon).", "relaxation with r²SCAN (356 atoms): 15 s on one H200.", "single point with r²SCAN (356 atoms): 3,447 s on 32 vCPUs (AMD EPYC).", "relaxation with r²SCAN, 2 runs (356 atoms): 3,709 to 5,824 s each on 32 vCPUs (AMD EPYC 9755).", "relaxation with r²SCAN, 5 runs (356 atoms): 49 to 125 s each on one H100.", "relaxations with a learned potential, and not DFT (356 atoms): 11 s on one shared H100.", "single point with r²SCAN, 2 runs (356 atoms): 107 to 123 s each on one H100.", "single point with r²SCAN (356 atoms): 243 s on one H200.", "single point with HSE06, 2 runs (356 atoms): 126 to 2,699 s each on one H200.", "single point with HSE06 (356 atoms): 146 s on one H100.", "single point with LAK (356 atoms): 6,548 s on 32 vCPUs (AMD EPYC).", "single point with LAK (356 atoms): 276 s on one H100.", "single point with PBEsol (356 atoms): 561 s on 32 vCPUs (AMD EPYC).", "single point with PBEsol (356 atoms): 45 s on one H100."]}